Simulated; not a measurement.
{"formula": "C24H34O2S2", "space_group": "P-1", "property": "Bader charges", "method": {"name": "r²SCAN+rVV10, with Bader's analysis of the density", "program": "our DFT code", "known_error": "In our tests on over 100 crystals, our DFT code's and VASP's mean charges of an element differed by 0.01 e in the median, and by about 0.3 e at most, in perchlorates, where our DFT code's match a calculation with all the electrons."}, "notes": ["Sites are numbered by element in the order of the structure's list, and are given only where an element's atoms differ by 0.05 e or more.", "A Bader charge is not an oxidation state: in a salt it's usually smaller, and in an alloy it also counts how the atoms share the space.", "Our own script averages the atoms' charges, and gives any maximum of the density on a bond between two like atoms of a non-metal or metalloid to those atoms.", "The remaining notes are on the crystal's structure and ground state.", "In a crystal of molecules, the gap in r²SCAN+rVV10 was typically 35 to 45% narrower than by G₀W₀ in our tests."], "structure": {"cell": {"a": 4.965, "b": 6.951, "c": 15.914, "alpha": 98.21, "beta": 93.86, "gamma": 96.42}, "sites": [["C", "2i", 0.0653, 0.4902, 0.3492], ["C", "2i", 0.0975, 0.2094, 0.6184], ["C", "2i", 0.1009, 0.398, 0.6004], ["C", "2i", 0.1863, 0.2703, 0.9358], ["C", "2i", 0.1954, 0.5924, 0.2923], ["C", "2i", 0.2041, 0.051, 0.9218], ["C", "2i", 0.2417, 0.0504, 0.5828], ["C", "2i", 0.3773, 0.5186, 0.2272], ["C", "2i", 0.3889, 0.9865, 0.8533], ["C", "2i", 0.4124, 0.303, 0.2253], ["C", "2i", 0.4141, 0.7683, 0.8452], ["C", "2i", 0.4283, 0.088, 0.5144], ["H", "2i", 0.0004, 0.9708, 0.9048], ["H", "2i", 0.0534, 0.3109, 0.9859], ["H", "2i", 0.0819, 0.338, 0.353], ["H", "2i", 0.1073, 0.3183, 0.8775], ["H", "2i", 0.2121, 0.2152, 0.2159], ["H", "2i", 0.221, 0.455, 0.553], ["H", "2i", 0.2104, 0.6851, 0.8335], ["H", "2i", 0.2761, 0.0058, 0.9817], ["H", "2i", 0.2954, 0.5415, 0.164], ["H", "2i", 0.3114, 0.0207, 0.7917], ["H", "2i", 0.3096, 0.1291, 0.4607], ["H", "2i", 0.3871, 0.3533, 0.9544], ["H", "2i", 0.4084, 0.9294, 0.1318], ["H", "2i", 0.4244, 0.7832, 0.4619], ["H", "2i", 0.4231, 0.3927, 0.7616], ["H", "2i", 0.4947, 0.7206, 0.7131], ["H", "2i", 0.5002, 0.2644, 0.0938], ["O", "2i", 0.2105, 0.8906, 0.6078], ["S", "2i", 0.1148, 0.8285, 0.3018]], "relaxed_in": "r²SCAN+rVV10", "starting_structure": "a measured one from the Crystallography Open Database"}, "values": {"mean_charges_e": {"C": 0.05, "H": 0.02, "O": -1.2, "S": 0.25}, "charges_of_unlike_sites_e": {"C1": -0.01, "C2": -0.25, "C3": -0.02, "C4": -0.02, "C5": -0.25, "C6": 0.04, "C7": 1.02, "C8": 0.04, "C9": 0.02, "C10": 0.03, "C11": 0.03, "C12": -0.01, "H1": -0.01, "H2": 0.0, "H3": 0.12, "H4": 0.0, "H5": 0.0, "H6": 0.09, "H7": -0.01, "H8": -0.01, "H9": 0.02, "H10": 0.01, "H11": 0.06, "H12": -0.01, "H13": -0.02, "H14": 0.05, "H15": 0.04, "H16": 0.03, "H17": -0.01}, "mean_basin_volumes_Å3": {"C": 9.1, "H": 6.8, "O": 17.9, "S": 23.6}}, "ground_state": {"method": "r²SCAN+rVV10", "program": "our DFT code", "energy_above_hull_meV_per_atom": 101, "magnetic_order": "none"}, "run_times": {"this_property": ["Our DFT code, r²SCAN+rVV10 single point with Bader charges (62 atoms, 80 k-points): 27 s on 16 vCPUs (AMD EPYC)."]}}